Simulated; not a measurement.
{"material": "rutile TiO₂ with 4 Ga for Ti and 2 O vacancies in 8 formula units, in the lowest arrangement found, stress-free", "wanted": "its permittivity, soft modes and gap, as a capacitor's dielectric", "series": ["rutile TiO₂ with 4 M for Ti and 2 O vacancies in 8 formula units, in the lowest arrangement found, stress-free: M changes", "rutile TiO₂ with n times 2 Ga for Ti and 1 O vacancy, in the lowest arrangement found, stress-free: the share changes", "rutile TiO₂ with 4 Ga for Ti in 8 formula units, made neutral, in the lowest arrangement found, stress-free: what makes it neutral changes"], "method": "Plane-wave PAW DFT in VASP 6.6.1 (a patched build, r10 and r13), at 0 K and without spin, in a neutral periodic cell, Ti₄Ga₄O₁₄. It has a cutoff of 600 eV, mostly the GW potentials, a correction for Pulay stress, and 16 k-points, moved a quarter of a step off Γ. The learned potential PET-MAD relaxed all 228 distinct arrangements of the added and missing atoms. It then searched for distortions from 222 shaken starts, and PBEsol relaxed its lowest 6 minima and went on from the lowest. The arrangements had two searches, of which the second and longer favoured symmetric ones, and replaced the first only if PBEsol put it 3 meV per formula unit lower. As the cell repeats, its added Ga atoms form an endless network of sites under 4.7 Å apart. Each functional relaxed the atoms and the lattice itself, and went on downhill wherever a vibration at Γ was unstable, alone or with a strain, whose stiffness was taken from the learned potential. So only distortions with this cell's period were tried. Force constants are by central differences: along all 63 directions in PBEsol, and along the soft and polar ones (16 in r²SCAN+rVV10 and 15 in the LDA) in the others, with PBEsol's between the rest. Optical permittivities and Born charges are by perturbation theory, which VASP doesn't have for meta-GGAs. So each permittivity that is labelled r²SCAN+rVV10 has that functional's structure and forces, but PBEsol's optical part and Born charges on that structure. For fields of 1 MV/cm, the atoms are relaxed at fixed strain under the field's forces on their zero-field Born charges, with the symmetry that the field leaves. Gaps are on a finer mesh through Γ. A hybrid's is for the r²SCAN+rVV10 structure, as PBEsol's gap there plus the hybrid's change from it on a coarse mesh. The dielectric-dependent hybrid is PBE0 with its share of exact exchange set to 1 over PBEsol's mean optical permittivity there. In r²SCAN+rVV10 the force on an atom of Ga has a numerical ripple as it crosses the real-space grid. That was measured by sliding the whole crystal rigidly, at one k-point, and taken off the force constants, though some of it remains in the structure and in the values in a field. ", "definitions": "Permittivities are relative and at fixed strain, for one domain with classical ions at 0 K, and have no part from moving walls, hopping defects or carriers. a, b and c are the conventional axes of the ideal rutile structure, as this cell deforms them. Where it shears them, values along a, b and c are along the three perpendicular directions that lie nearest to them. A mean is a third of the trace. A numerical range is for every force constant being 0.1 eV/Å² stiffer or softer, and a permittivity is given as over a value where a direction that carries a dipole is too flat to resolve. The permittivity between two fields is the change in electric displacement over the change in field, each applied to the relaxed cell. An axis's soft mode is the lowest transverse vibration that gives at least a tenth of the ions' permittivity along it, or else the one that gives most. Where several give about a tenth, a slight change in the forces can change which that is. A negative frequency is an imaginary one. A polar distortion is one that allows a polarisation which the ions on their ideal sites wouldn't, and may be only a dopant's off-centring. Shifts are from the nearest ideal sites, less the anions' mean shift. Their polarisation has no part from the electrons, and includes that of the atoms that move around a dopant or vacancy, which isn't ferroelectricity. Space groups hold within 0.012 Å, and coordinations are Hoppe's effective ones. A cell's framework is the bonds of the cations on Ti's sites, up to 1.3 times each one's mean length. The cell counts as its phase while it keeps most of the ideal framework's bonds, gains few others, and keeps roughly its shape, so it may be tilted, distorted, or rebuilt around a dopant.", "known_errors": ["Against measurements, where the first method is judged by marks that were set beforehand. In these checks alone, a cell with any polar distortion counts as having a 1/ε of 0, since none of the measured crystals is ferroelectric.", "1/ε of rutile, anatase, SnO₂ and GeO₂ at room temperature, in r²SCAN+rVV10, PBEsol and the LDA: 7 values are off by a mean 27%, 31% and 21%, or with signs −23%, −31% and −19% (mark 20%). That misses.", "1/ε of rutile, titanates and BaZrO₃ under 50 K, in r²SCAN+rVV10, PBEsol and the LDA: 6 values are off by a mean 32%, 49% and 31%, or with signs −27%, −49% and −2.7% (mark 20%). That misses.", "1/ε between undoped oxides or their axes, in r²SCAN+rVV10, PBEsol and the LDA: 20 changes are off by 23%, 24% and 26% of their mean size (mark 50%); the sign is right in 20, 20 and 20 of 20 (mark 80%). That passes. Scored again afterwards, with each polar cell's own permittivity: 20 changes are off by 24%, 26% and 26% of their mean size; the sign is right in 20, 19 and 20 of 20.", "1/ε with doping or alloying, in rutile, perovskites and MgO, where Al in rutile has only a sign, in r²SCAN+rVV10, PBEsol and the LDA: 7 changes are off by 132%, 122% and 136% of their mean size (mark 50%); the sign is right in 8, 5 and 7 of 10 (mark 80%). That misses. Scored again afterwards, with each polar cell's own permittivity: 7 changes are off by 62%, 72% and 63% of their mean size; the sign is right in 8, 6 and 7 of 10.", "SrTiO₃'s permittivity between ±1 MV/cm at room temperature, from a fit that is probably extrapolated, and which of two directions in rutile a field lowers more, in r²SCAN+rVV10, PBEsol and the LDA: 1 value is off by 39%, 54% and 17%, or with signs 39%, 54% and 17% (mark 30%); the sign is right in 1, 1 and 1 of 1 (mark 100%). That misses.", "Undoped oxides' soft modes at room temperature, in r²SCAN+rVV10, PBEsol and the LDA: 11 values are off by a mean 17%, 27% and 15%, or with signs −14%, −27% and −9% (mark 15%). That misses.", "Undoped oxides' lattice constants at room temperature, in r²SCAN+rVV10, PBEsol and the LDA: 12 values are off by a mean 0.2%, 0.3% and 1.2%, or with signs −0.2%, −0.3% and −1.2% (mark 0.5%). That passes.", "Undoped oxides' optical permittivity, which for the first method is PBEsol's on its structure, in r²SCAN+rVV10, PBEsol and the LDA: 7 values are off by a mean 15%, 16% and 15%, or with signs 15%, 16% and 15% (mark 10%). That misses.", "Undoped oxides' gaps, mostly optical ones, in HSE06, the dielectric-dependent hybrid, r²SCAN+rVV10, PBEsol and the LDA: 18 values are off by a mean 8%, 6%, 29%, 42% and 40%, or with signs −2.6%, 3.0%, −29%, −42% and −40% (mark 10%); 11 changes are off by 38%, 20%, 38%, 48% and 43% of their mean size (mark 50%); the sign is right in 10, 11, 10, 9 and 10 of 11 (mark 80%). That passes.", "Undoped rutile TiO₂ is much too soft here. Its permittivity in r²SCAN+rVV10 is about 270 along a and 440 along c, against a measured 90 and 167 at room temperature, and 115 and 251 at 4 K (Samara and Peercy). So it probably turns polar too readily with strain or dopants. In PBEsol even the stress-free crystal distorts, by its vibration at (½, ½, ¼), which the real one doesn't.", "A ferroelectric cell's permittivity is that of one frozen domain. So a dopant or strain that makes it more polar can lower it here, and yet raise it at room temperature, by bringing the Curie point nearer. No such permittivity has a check against measurements.", "A finer k-mesh moved a soft mode's force constant by up to 0.1 eV/Å² in rutile, anatase and SrTiO₃, which is about 3% of a permittivity of 100, and 30% of one of 1,000. Equivalent axes can differ by as much. Four cases were repeated whole on finer meshes, which moved their gaps by under 1%.", "In the first 63 repeats in Quantum ESPRESSO, with other potentials, PBEsol's 1/ε differed by a median 3%. Soft crystals differed more: KTaO₃'s permittivity was about 330 here and 2,500 there, and BaO's 109 and 75.", "A doped cell is one arrangement, and not an average over them. So the arrangement, and the cell's shape, can decide the sign of a change, and of a trend with the share.", "The learned potential slightly favours polar forms. Of the first 135 cells that were searched again from another seed, two ended lower, by 1 and 4 meV per formula unit. "], "doubts": ["Some of these results are doubtful; see the notes after them."], "static_permittivity_along_a_b_c": {"r²SCAN+rVV10": [30.1, 30.2, 22.4], "PBEsol": [32.1, 31.6, 23.5], "LDA": [30.2, 30.5, 22.5]}, "mean_static_permittivity": {"r²SCAN+rVV10": 27.6, "PBEsol": 29.1, "LDA": 27.8}, "principal_static_permittivities": {"r²SCAN+rVV10": [21.1, 25.4, 36.3], "PBEsol": [21.9, 26.7, 38.6], "LDA": [21.3, 25.8, 36.2]}, "optical_permittivity_along_a_b_c": {"PBEsol on the r²SCAN+rVV10 structure": [5.1, 5.17, 5.78], "PBEsol": [5.06, 5.12, 5.76], "LDA": [5.1, 5.16, 5.78]}, "along a (the most polarisable axis in PBEsol)": {"static_permittivity's_numerical_range": {"r²SCAN+rVV10": [29.6, 30.7], "PBEsol": [31.5, 32.8], "LDA": [29.7, 30.8]}, "permittivity_between_fields_of_±1_MV_per_cm": {"r²SCAN+rVV10": 30.0, "PBEsol": 32.3, "LDA": 30.3}, "polarisation_gained_in_each_field_uC_per_cm2": {"r²SCAN+rVV10": [2.5, 2.63], "PBEsol": [2.67, 2.87], "LDA": [2.53, 2.66]}, "energy_stored_in_each_field_J_per_cm3": {"r²SCAN+rVV10": [1.24, 1.32], "PBEsol": [1.32, 1.46], "LDA": [1.25, 1.35]}}, "soft_mode_along_a_b_c_per_cm": {"r²SCAN+rVV10": [210, 101, 367], "PBEsol": [230, 97, 349], "LDA": [111, 99, 373]}, "its_share_of_the_ions'_permittivity": {"r²SCAN+rVV10": [0.1, 0.13, 0.25], "PBEsol": [0.15, 0.14, 0.16], "LDA": [0.12, 0.16, 0.13]}, "the_cell's_lowest_and_highest_optical_vibration_per_cm": {"PBEsol": [97, 833]}, "gap_eV": {"r²SCAN+rVV10": 2.71, "PBEsol": 2.28, "LDA": 2.27, "HSE06": 3.98, "dielectric-dependent hybrid": 4.11}, "dielectric-dependent_hybrid's_share_of_exact_exchange": 0.187, "space_group": {"r²SCAN+rVV10": "P1, whose arrangement is itself polar", "PBEsol": "P1, whose arrangement is itself polar", "LDA": "P1, whose arrangement is itself polar"}, "a_b_c_A": {"r²SCAN+rVV10": [4.51, 4.589, 3.008], "PBEsol": [4.533, 4.605, 3.005], "LDA": [4.485, 4.56, 2.981]}, "angles_deg": {"r²SCAN+rVV10": [89.8, 90.7, 89.5], "PBEsol": [89.8, 90.6, 89.4], "LDA": [89.8, 90.7, 89.5]}, "volume_per_formula_unit_A3": {"r²SCAN+rVV10": 31.12, "PBEsol": 31.35, "LDA": 30.48}, "mean_polar_shift_of_Ti_along_a_b_c_A": {"r²SCAN+rVV10": [0.056, -0.067, 0.077], "PBEsol": [0.06, -0.069, 0.082], "LDA": [0.05, -0.069, 0.081]}, "polarisation_of_the_ions'_shifts_by_formal_charges_uC_per_cm2": {"r²SCAN+rVV10": 8.9, "PBEsol": 9.6, "LDA": 8.9}, "what_explains_them_in_r²SCAN+rVV10": {"by_element": {"Ti": {"mean_bond_A": 1.93, "shortest_bond_A": 1.752, "coordination": 5.4, "largest_shift_A": 0.3, "mean_PBEsol_born_charge_along_a_b_c_e": [5.3, 5.4, 6.07]}, "Ga": {"mean_bond_A": 1.908, "shortest_bond_A": 1.833, "coordination": 4.7, "largest_shift_A": 0.56, "mean_PBEsol_born_charge_along_a_b_c_e": [3.12, 3.23, 3.57]}, "O": {"largest_shift_A": 0.5, "mean_PBEsol_born_charge_along_a_b_c_e": [-2.4, -2.46, -2.75]}}, "framework's_bonds": {"ideal": 42, "lost": 0, "new": 0}, "cations_on_the_sites_beside_each_anion_vacancy": ["Ga Ga Ga", "Ga Ga Ti"], "valence_edge": {"over_the_mean_potential_at_the_oxygen_cores_eV": 122.61, "elements'_shares": {"O": 0.98}}, "conduction_edge": {"over_the_mean_potential_at_the_oxygen_cores_eV": 125.32}}, "changes": {"from": "rutile TiO₂, stress-free", "1000 over the mean static permittivity": {"r²SCAN+rVV10": 33.1, "PBEsol": 32.3, "LDA": 31.9, "methods_agree_on_the_sign": "yes"}, "the permittivity between fields of ±1 MV/cm along the most polarisable axis": {"r²SCAN+rVV10": -274.0, "PBEsol": -382.7, "LDA": -241.7, "methods_agree_on_the_sign": "yes"}, "the gap, in eV": {"r²SCAN+rVV10": 0.5, "PBEsol": 0.41, "LDA": 0.43, "HSE06": 0.58, "dielectric-dependent hybrid": 1.11, "methods_agree_on_the_sign": "yes"}}, "r²SCAN+rVV10_structure": {"cell_A": [[4.531, 4.61, -0.02], [4.489, -4.568, -0.036], [-4.474, -0.032, -5.988]], "fractional_positions": {"Ti": "0.3743 0.8812 0.7213; 0.5813 0.1138 0.2085; 0.7647 0.7543 0.5051; 0.4945 0.5222 0.0146", "Ga": "0.1103 0.5499 0.2486; 0.8778 0.4005 0.7858; 0.3416 0.2994 0.5400; 0.9738 0.0049 0.9725", "O": "0.3577 0.1817 0.7338; 0.3778 0.5906 0.7640; 0.0498 0.7413 0.4874; 0.4370 0.7377 0.4875; 0.1065 0.2588 0.2718; 0.1984 0.5030 0.0216; 0.8761 0.0749 0.7308; 0.8774 0.6810 0.7498; 0.6013 0.2541 0.5000; 0.6270 0.4329 0.2533; 0.2891 0.0039 0.9997; 0.6808 0.0043 0.9858; 0.6321 0.8315 0.2506; 0.8006 0.4981 0.0176"}}, "notes_on_the_results": {"doubts": ["From some starts the learned potential relaxed the rutile cell into another structure, which it put about 154 meV per formula unit lower, so that cell is probably only metastable."]}, "run_times": ["a search with the learned potential PET-MAD, 4 runs (22 atoms): 198 to 344 s each on 16 vCPUs (AMD EPYC, Intel Xeon).", "a search with the learned potential PET-MAD, 4 runs (22 atoms): 190 to 777 s each on 32 vCPUs (AMD EPYC).", "PBEsol relaxation in VASP, 20 runs (22 atoms): 47 to 445 s each on 16 vCPUs (AMD EPYC, Intel Xeon).", "PBEsol forces on displaced atoms in VASP, 14 runs (22 atoms): 738 to 2,152 s each on 16 vCPUs (AMD EPYC, Intel Xeon).", "r²SCAN+rVV10 relaxation in VASP, 5 runs (22 atoms): 477 to 1,523 s each on 16 vCPUs (AMD EPYC, Intel Xeon).", "PBEsol permittivity and Born charges by perturbation theory in VASP, 3 runs (22 atoms): 550 to 1,044 s each on 16 vCPUs (AMD EPYC, Intel Xeon).", "r²SCAN+rVV10 forces on displaced atoms in VASP, 12 runs (22 atoms): 890 to 1,996 s each on 16 vCPUs (AMD EPYC, Intel Xeon).", "r²SCAN+rVV10 forces on a crystal that slides across the grid in VASP, 10 runs (22 atoms): 423 to 1,420 s each on 16 vCPUs (AMD EPYC, Intel Xeon).", "r²SCAN+rVV10 relaxation under constant forces in VASP, 2 runs (22 atoms): 1,169 to 1,209 s each on 16 vCPUs (AMD EPYC).", "r²SCAN+rVV10 levels on a fine mesh in VASP (22 atoms): 678 s on 16 vCPUs (AMD EPYC).", "PBEsol relaxation under constant forces in VASP, 2 runs (22 atoms): 218 to 324 s each on 16 vCPUs (AMD EPYC, Intel Xeon).", "PBEsol levels on a fine mesh in VASP, 5 runs (22 atoms): 167 to 294 s each on 16 vCPUs (AMD EPYC, Intel Xeon).", "LDA relaxation in VASP, 4 runs (22 atoms): 62 to 303 s each on 16 vCPUs (AMD EPYC, Intel Xeon).", "LDA forces on displaced atoms in VASP, 7 runs (22 atoms): 97 to 919 s each on 16 vCPUs (AMD EPYC, Intel Xeon).", "LDA permittivity and Born charges by perturbation theory in VASP (22 atoms): 786 s on 16 vCPUs (AMD EPYC).", "LDA relaxation under constant forces in VASP, 2 runs (22 atoms): 146 to 290 s each on 16 vCPUs (AMD EPYC, Intel Xeon).", "LDA levels on a fine mesh in VASP (22 atoms): 278 s on 16 vCPUs (AMD EPYC).", "HSE06 single point in VASP, 4 runs (22 atoms): 429 to 550 s each on 32 vCPUs (AMD EPYC, Intel Xeon).", "dielectric-dependent hybrid single point in VASP (22 atoms): 479 s on 32 vCPUs (AMD EPYC).", "a relaxation with the learned potential PET-MAD, 3 runs (22 atoms): 32 to 35 s each on 8 vCPUs (Intel Xeon)."]}